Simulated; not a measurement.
{"capacitor": "A film of polar (Pca2₁) Hf₀.₅Zr₀.₅O₂ (001), 8 cation planes thick, at the polar bulk's lattice, between RuAl(110) electrodes, with 1 O removed for each outermost cation at the top face", "model": "It's a periodic stack at 0 K, which starts as one domain with abrupt, coherent interfaces, though the search may move their outermost anions. One slab of the electrode joins the film's top to the next image's bottom, which shorts the capacitor. The cell's area is 79.2 Å², each plane has 6 of the film's cations, and the electrodes are strained onto it. The alloy is one ordered arrangement, with the same composition in every layer, so its gap can differ from a random alloy's. Unless a change is named, the film starts stoichiometric, with each face ending in half of a plane of O, one for each outermost cation. Polarisation is counted from the cubic fluorite's, with every O kept between its two planes of cations.", "method": "Plane-wave PAW DFT in VASP 6.6.1 at 520 eV, with 2 irreducible k-points, Gaussian smearing of 0.15 eV and no spin. For each face the learned potential PET-MAD proposed structures, from a basin-hopping search of the registry and the outermost atoms' places, at one orientation of the electrode. Where it found several low ones, they were ranked by three DFT steps each, in a film of 6 cation planes whose middle was held as in the bulk. The whole stack's atoms and its third cell vector were then relaxed in r²SCAN+rVV10, with PET-MAD proposing the steps. Every other method is a single point on that structure. A barrier is the distance from the Fermi level to the film's band edge, extrapolated to its outermost cations along the straight line of the electrostatic potential at its middle's atoms, whose slope is the field. In a polar (001) fluorite that line is fitted with a tail from each face, which falls to 31% a plane, so its field is the one that the middle would have without the faces' distortions. r²SCAN+rVV10's edges are those of a crystal that repeats the film's middle, on a Γ-centred mesh and without spin–orbit coupling. Each other method's edges are those, moved by its difference from r²SCAN+rVV10 in the bulk. r²SCAN+rVV10, PBEsol, LDA and RPBE, whose gaps are too small, are each self-consistent in the whole stack, as is TASK, whose gap is wider. The values with HSE06's edges keep r²SCAN+rVV10's potential and Fermi level in the stack. The polarisation is the Berry phase of the crystal that repeats the middle, and the displacement field adds the electrons' response to the film's field, by PBEsol's optical permittivity. A layer's offset is null where it lacks a fifth or more of the bulk's anions. A contact is a pair within 1.2 times the sum of its covalent radii, and isn't a bond where anions lie between two metals.", "known_errors": "These ideal interfaces miss our marks against measured ones, which are rough, oxidised and full of defects. Our 52 barriers with HSE06's edges are a mean of 0.6 eV (28%) off, counting three that we couldn't calculate as wholly wrong, and their changes between electrodes 0.47 eV (94%), with 71% of signs right. In GaN the Fermi level always came out too near the valence band, by up to 1.2 eV. In our own tests, HSE06 in the whole stack differed from its edges alone by a mean of 0.15 eV, and by up to 0.7 (25%). An electrode twice as thick moved two stacks' barriers by up to 0.07 eV (3%), and Quantum ESPRESSO matched VASP's PBEsol barriers to a mean of 0.01 eV (under 1%). The barriers' changes on switching also miss our mark. Eight are a mean of 0.7 eV (130%) from measured ones, which is worse than guessing no change. SrRuO₃'s screening length on BaTiO₃ is 2.1 and 3.4 times two measured ones. An electrode twice as thick moved two stacks' changes by 0.05 eV (14 and 10%). The four built-in voltages that we checked against measurements were a mean of 1.3 V (about 190%) off, and two had the wrong sign. These energies have no measured values to be checked against. Faces of nearly the same energy can have very different barriers, and the search can miss a lower one. Between HfO₂, Hf₀.₅Zr₀.₅O₂ and ZrO₂ on one electrode, beyond the usual shift between those films, 30% of the barriers differed by over 0.25 eV (14% of their mean), and the worst by 2.5 eV, which can reverse the change on switching. So such a difference may come from the face that was found, and not from the film or electrode.", "numerical_checks": {"polarised_upwards": "The relaxation took 6 DFT points, and left a largest force of 0.026 eV/Å. With the faces' tails fitted, r²SCAN+rVV10's voltage across the film, as the top's barrier less the bottom's, is -1.07 V, where a plain line gives -1.12. A single point with spin, repeated with a tighter tolerance as it hadn't settled, kept some moments, but changed the energy by under 0.005 eV a cell, which is too little to tell whether the stack is magnetic. A finer k-mesh moves PBEsol's barriers by up to 0.002 eV (0.0% of its gap), and the voltage across the film from -0.927 to -0.927 V (by 0%).", "polarised_downwards": "The relaxation took 7 DFT points, and left a largest force of 0.028 eV/Å. With the faces' tails fitted, r²SCAN+rVV10's voltage across the film, as the top's barrier less the bottom's, is -0.26 V, where a plain line gives -0.06. A single point with spin kept some moments, but changed the energy by under 0.005 eV a cell, which is too little to tell whether the stack is magnetic. A finer k-mesh moves PBEsol's barriers by up to 0.019 eV (0.5% of its gap), and the voltage across the film from -0.272 to -0.256 V (by 6%)."}, "doubts": ["Some of these results are doubtful; see the notes after them."], "the_film's_bulk": {"lattice": "stress-free", "atoms_in_its_cell": 12, "that_cell's_r²SCAN+rVV10_edges_A": [5.245, 5.035, 5.057], "angles_deg": [90.0, 90.0, 90.0], "gaps_eV": {"r²SCAN+rVV10": 4.59, "PBEsol": 4.03, "LDA": 3.97, "RPBE": 4.14, "TASK": 5.33, "HSE06": 5.75}, "the_polar_phase's_r²SCAN+rVV10_polarisation_across_the_film_uC_per_cm2": 54.7, "its_PBEsol_optical_permittivity": 5.22}, "the_electrodes": {"crystal": "CsCl-type RuAl", "face": "RuAl(110)", "r²SCAN+rVV10_bulk_a_b_c_A": [2.981, 2.981, 2.981], "principal_strains_to_fit_the_film_percent": [3.4, 1.6], "atomic_planes": 5, "atoms_in_its_first_plane": {"Al": 6, "Ru": 6}}, "on_switching": {"about": "Each polarity has its own lowest interfaces, so these include any change in their bonding or registry, which a real electrode may not follow. The effective screening length is ε₀ times the barrier's change over the displacement field's, and is negative where that bonding outweighs the imperfect screening.", "the_bottom_electrode": {"electron_barrier_with_the_polarisation_pointing_away_less_towards_it_eV": {"r²SCAN+rVV10": -0.35, "PBEsol": -0.33, "LDA": -0.32, "RPBE": -0.35, "TASK": -0.4, "the_methods_agree_in_sign": "yes", "PBEsol_on_a_finer_k-mesh": -0.33}, "r²SCAN+rVV10_effective_screening_length_A": -0.032}, "the_top_electrode": {"electron_barrier_with_the_polarisation_pointing_away_less_towards_it_eV": {"r²SCAN+rVV10": 1.16, "PBEsol": 0.98, "LDA": 0.93, "RPBE": 1.03, "TASK": 1.38, "the_methods_agree_in_sign": "yes", "PBEsol_on_a_finer_k-mesh": 1.0}, "r²SCAN+rVV10_effective_screening_length_A": 0.105}, "built-in_voltage_as_the_top's_electron_barrier_less_the_bottom's_interpolated_to_no_displacement_field_V": {"r²SCAN+rVV10": -0.74, "PBEsol": -0.66, "LDA": -0.64, "RPBE": -0.68, "TASK": -0.85, "the_methods_agree_in_sign": "yes"}, "mean_of_the_two_electron_barriers_upwards_less_downwards_eV": {"r²SCAN+rVV10": -0.76, "PBEsol": -0.65, "LDA": -0.62, "RPBE": -0.69, "TASK": -0.89, "the_methods_agree_in_sign": "yes"}, "energy_polarised_upwards_less_downwards_J_per_m2": {"r²SCAN+rVV10": 0.46, "PBEsol": 0.42, "LDA": 0.39, "RPBE": 0.44, "the_methods_agree_in_sign": "yes", "PBEsol_on_a_finer_k-mesh": 0.4}, "r²SCAN+rVV10_voltage_on_the_top_electrode_that_would_make_both_equally_stable_to_first_order_V": -0.47}, "what_the_change_does": {"about": "These are against the same capacitor with no change. The changed face was searched afresh, so they include any change in its reconstruction or registry, which can outweigh a small change's own effect. The O goes to O₂ at 0 K, with no zero-point energy or correction of the molecule's binding.", "without_the_change": "It stays polar, with 100% of the bulk's polarisation across its middle.", "polarised_upwards": {"outcome": "It stays polar, with 78% of the bulk's polarisation across its middle.", "shift_of_the_top's_electron_barrier_eV": {"r²SCAN+rVV10": -1.33, "PBEsol": -1.17, "LDA": -1.14, "RPBE": -1.22, "TASK": -1.56, "the_methods_agree_in_sign": "yes"}, "energy_of_the_change_eV_for_each_atom_removed": {"r²SCAN+rVV10": 4.3, "PBEsol": 3.95, "LDA": 4.41, "RPBE": 3.4, "the_methods_agree_in_sign": "yes", "PBEsol_on_a_finer_k-mesh": 3.95, "r²SCAN+rVV10_with_spin": 4.3}}, "polarised_downwards": {"outcome": "It stays polar, with 103% of the bulk's polarisation across its middle.", "shift_of_the_top's_electron_barrier_eV": {"r²SCAN+rVV10": -0.14, "PBEsol": -0.14, "LDA": -0.15, "RPBE": -0.13, "TASK": -0.14, "the_methods_agree_in_sign": "yes"}, "energy_of_the_change_eV_for_each_atom_removed": {"r²SCAN+rVV10": 3.92, "PBEsol": 3.6, "LDA": 4.09, "RPBE": 3.04, "the_methods_agree_in_sign": "yes", "PBEsol_on_a_finer_k-mesh": 3.62, "r²SCAN+rVV10_with_spin": 3.92}}}, "polarised_upwards": {"outcome": "It stays polar, with 78% of the bulk's polarisation across its middle.", "between_the_outermost_cation_planes_A": 17.57, "barriers_at_the_bottom_and_top_eV": {"HSE06's edges on r²SCAN+rVV10's line-up": {"for_electrons": [1.83, 0.77], "for_holes": [3.89, 4.96]}, "r²SCAN+rVV10": {"for_electrons": [1.41, 0.34], "for_holes": [3.15, 4.22]}, "PBEsol": {"for_electrons": [1.2, 0.27], "for_holes": [2.8, 3.73]}, "LDA": {"for_electrons": [1.14, 0.25], "for_holes": [2.81, 3.7]}, "RPBE": {"for_electrons": [1.25, 0.29], "for_holes": [2.87, 3.82]}, "TASK": {"for_electrons": [1.72, 0.47], "for_holes": [3.58, 4.83]}, "PBEsol_on_a_finer_k-mesh": {"for_electrons": [1.2, 0.27], "for_holes": [2.8, 3.73]}}, "upward_field_in_the_film_MV_per_cm": {"r²SCAN+rVV10": -6.1, "PBEsol": -5.3, "LDA": -5.1, "RPBE": -5.5, "TASK": -7.1}, "r²SCAN+rVV10_in_the_middle": {"upward_polarisation_of_its_structure_at_no_field_uC_per_cm2": 42.7, "upward_displacement_field_uC_per_cm2": 39.9, "strain_across_the_film_percent": 0.4}, "r²SCAN+rVV10_cation_planes_from_the_bottom": {"height_A": [0.0, 2.5, 5.05, 7.58, 10.12, 12.66, 15.22, 17.57], "cations'_offset_above_their_layer's_anions_A": [null, 0.22, 0.23, 0.23, 0.23, 0.23, 0.21, null], "that_offset_in_the_bulk_A": [0.29, 0.29, 0.29, 0.29, 0.29, 0.29, 0.29, 0.29], "states_at_the_Fermi_level_per_eV_and_cation": [0.071, 0.0044, 0.00038, 7e-05, 0.0004, 0.0067, 0.035, 0.25], "nearest_phase_of_each_pair_of_neighbouring_layers": ["polar upwards", "polar upwards", "polar upwards", "polar upwards", "polar upwards", "polar upwards", "polar upwards, but distorted"], "cations'_mean_Bader_charge_e": [2.47, 2.67, 2.67, 2.67, 2.67, 2.67, 2.65, 1.98]}, "r²SCAN+rVV10_interfaces": {"bottom": {"outermost_cations_to_the_electrode's_first_plane_A": 2.68, "that_plane's_buckling_A": 0.28, "outermost_non-metals'_heights_beyond_those_cations_A": {"O": [1.13, 1.14, 1.14, 1.35, 1.36, 1.52]}, "contacts_from_the_film_to_the_electrode": [{"pair": "O–Al", "per_nm2": 7.6, "shortest_and_mean_A": [1.83, 1.87]}, {"pair": "O–Ru", "per_nm2": 11.4, "shortest_and_mean_A": [2.13, 2.23]}, {"pair": "Zr–Ru", "per_nm2": 6.3, "shortest_and_mean_A": [2.68, 3.21]}, {"pair": "Hf–Ru", "per_nm2": 6.3, "shortest_and_mean_A": [2.71, 3.28]}, {"pair": "Zr–Al", "per_nm2": 3.8, "shortest_and_mean_A": [2.92, 3.15]}, {"pair": "Hf–Al", "per_nm2": 5.0, "shortest_and_mean_A": [3.06, 3.22]}], "Bader_charge_of_the_electrode's_nearer_half_e_per_nm2": 3.75, "outermost_non-metals'_mean_Bader_charges_e": {"O": -1.4}, "search": "PET-MAD relaxed 192 structures, and DFT tried 4. In J/m² over the chosen one they had 0.02, 0.00, 0.06, 0.20 in r²SCAN+rVV10, roughly, and -0.03, 0.00, 0.01, 0.13 on PET-MAD."}, "top": {"outermost_cations_to_the_electrode's_first_plane_A": 2.26, "that_plane's_buckling_A": 0.44, "contacts_from_the_film_to_the_electrode": [{"pair": "Zr–Ru", "per_nm2": 8.8, "shortest_and_mean_A": [2.48, 2.95]}, {"pair": "Hf–Ru", "per_nm2": 7.6, "shortest_and_mean_A": [2.54, 2.82]}, {"pair": "Zr–Al", "per_nm2": 7.6, "shortest_and_mean_A": [2.82, 3.1]}, {"pair": "Hf–Al", "per_nm2": 6.3, "shortest_and_mean_A": [2.87, 3.04]}], "the_film_is_reconstructed_here": "Its atoms under the outermost cations lie up to 0.8 Å from the bulk's sites.", "Bader_charge_of_the_electrode's_nearer_half_e_per_nm2": -5.94, "search": "Of 192 structures relaxed on PET-MAD, no other was distinct and low enough to try in DFT."}}, "r²SCAN+rVV10_structure": {"formula": "O90Hf24Zr24Al30Ru30", "cell_A": [[5.245, 0.0, 0.0], [0.005, 15.105, 0.0], [0.222, 5.971, 30.771]], "only_these_atoms_are_printed": "those from 0.7 Å inside the outermost cations' planes to 3.7 Å outside", "atoms_x_y_z_A": "Al 5.09 0.45 -2.87; Al 1.74 2.69 -2.86; Al 3.69 12.91 -2.67; Ru 0.66 5.27 -2.67; Ru 4.16 10.39 -2.67; Al 5.24 7.67 -2.66; Ru 2.54 7.95 -2.66; Al 1.50 10.40 -2.64; Ru 1.06 12.84 -2.63; Ru 2.55 0.23 -2.62; Al 3.25 5.39 -2.61; Ru 4.31 2.89 -2.59; O 0.81 14.77 -1.52; O 4.23 8.52 -1.36; O 0.92 3.42 -1.35; O 3.43 4.22 -1.14; O 1.59 9.29 -1.14; O 3.56 14.03 -1.13; Hf 5.17 4.95 -0.08; Zr 2.53 2.62 -0.05; Hf 5.13 9.98 -0.02; Zr 2.51 7.68 0.00; Zr 2.43 12.61 0.00; Hf 5.00 15.01 0.15; Hf 2.32 10.15 17.53; Hf 2.26 5.07 17.55; Zr 5.21 12.48 17.55; Hf 2.71 0.00 17.56; Zr 5.16 2.45 17.61; Zr 4.76 7.52 17.64; Ru 1.04 11.30 19.57; Ru 2.89 6.30 19.68; Ru 4.40 1.20 19.69; Ru 1.05 3.74 19.69; Ru 4.53 8.85 19.73; Ru 2.75 13.78 19.74; Al 3.66 11.33 19.93; Al 3.65 3.75 19.95; Al 1.88 8.71 19.97; Al 1.79 1.24 20.00; Al 0.15 13.91 20.01; Al 0.26 6.19 20.01"}}, "polarised_downwards": {"outcome": "It stays polar, with 103% of the bulk's polarisation across its middle.", "between_the_outermost_cation_planes_A": 17.52, "barriers_at_the_bottom_and_top_eV": {"HSE06's edges on r²SCAN+rVV10's line-up": {"for_electrons": [2.19, 1.92], "for_holes": [3.6, 3.87]}, "r²SCAN+rVV10": {"for_electrons": [1.77, 1.5], "for_holes": [2.87, 3.13]}, "PBEsol": {"for_electrons": [1.52, 1.25], "for_holes": [2.54, 2.81]}, "LDA": {"for_electrons": [1.46, 1.18], "for_holes": [2.56, 2.83]}, "RPBE": {"for_electrons": [1.6, 1.32], "for_holes": [2.58, 2.86]}, "TASK": {"for_electrons": [2.12, 1.85], "for_holes": [3.24, 3.52]}, "PBEsol_on_a_finer_k-mesh": {"for_electrons": [1.53, 1.27], "for_holes": [2.54, 2.79]}}, "upward_field_in_the_film_MV_per_cm": {"r²SCAN+rVV10": -1.5, "PBEsol": -1.6, "LDA": -1.6, "RPBE": -1.6, "TASK": -1.6}, "r²SCAN+rVV10_in_the_middle": {"upward_polarisation_of_its_structure_at_no_field_uC_per_cm2": -56.6, "upward_displacement_field_uC_per_cm2": -57.3, "strain_across_the_film_percent": -0.2}, "r²SCAN+rVV10_cation_planes_from_the_bottom": {"height_A": [0.0, 2.41, 4.93, 7.45, 9.98, 12.51, 15.04, 17.52], "cations'_offset_above_their_layer's_anions_A": [null, -0.31, -0.31, -0.3, -0.3, -0.3, -0.28, null], "that_offset_in_the_bulk_A": [-0.29, -0.29, -0.29, -0.29, -0.29, -0.29, -0.29, -0.29], "states_at_the_Fermi_level_per_eV_and_cation": [0.091, 0.0049, 0.00048, 4.3e-05, 3.3e-05, 0.00049, 0.0062, 0.12], "cations'_mean_Bader_charge_e": [2.34, 2.66, 2.67, 2.67, 2.67, 2.67, 2.66, 2.22]}, "r²SCAN+rVV10_interfaces": {"bottom": {"outermost_cations_to_the_electrode's_first_plane_A": 2.44, "that_plane's_buckling_A": 0.46, "outermost_non-metals'_heights_beyond_those_cations_A": {"O": [-0.09, 0.13, 0.71, 0.72, 0.72, 0.93]}, "contacts_from_the_film_to_the_electrode": [{"pair": "O–Al", "per_nm2": 5.0, "shortest_and_mean_A": [1.82, 1.92]}, {"pair": "O–Ru", "per_nm2": 5.0, "shortest_and_mean_A": [2.18, 2.25]}, {"pair": "Zr–Ru", "per_nm2": 7.6, "shortest_and_mean_A": [2.48, 3.05]}, {"pair": "Hf–Ru", "per_nm2": 6.3, "shortest_and_mean_A": [2.6, 2.98]}, {"pair": "Zr–Al", "per_nm2": 6.3, "shortest_and_mean_A": [2.82, 3.03]}, {"pair": "Hf–Al", "per_nm2": 6.3, "shortest_and_mean_A": [2.83, 3.19]}], "the_film_is_reconstructed_here": "Its atoms under the outermost cations lie up to 0.7 Å from the bulk's sites.", "Bader_charge_of_the_electrode's_nearer_half_e_per_nm2": 0.53, "outermost_non-metals'_mean_Bader_charges_e": {"O": -1.38}, "search": "PET-MAD relaxed 192 structures, and DFT tried 4. In J/m² over the chosen one they had 0.00, 0.00, 0.08, 0.04 in r²SCAN+rVV10, roughly, and 0.00, 0.00, 0.03, 0.04 on PET-MAD."}, "top": {"outermost_cations_to_the_electrode's_first_plane_A": 2.46, "that_plane's_buckling_A": 0.28, "contacts_from_the_film_to_the_electrode": [{"pair": "Hf–Ru", "per_nm2": 7.6, "shortest_and_mean_A": [2.64, 3.01]}, {"pair": "Zr–Ru", "per_nm2": 7.6, "shortest_and_mean_A": [2.69, 3.05]}, {"pair": "Zr–Al", "per_nm2": 7.6, "shortest_and_mean_A": [2.95, 3.19]}, {"pair": "Hf–Al", "per_nm2": 5.0, "shortest_and_mean_A": [2.96, 3.02]}], "Bader_charge_of_the_electrode's_nearer_half_e_per_nm2": -4.49, "search": "Of 192 structures relaxed on PET-MAD, no other was distinct and low enough to try in DFT."}}, "r²SCAN+rVV10_structure": {"formula": "Hf24Zr24O90Al30Ru30", "cell_A": [[5.245, 0.0, 0.0], [0.005, 15.105, 0.0], [2.337, 5.642, 30.662]], "only_these_atoms_are_printed": "those from 0.7 Å inside the outermost cations' planes to 3.7 Å outside", "atoms_x_y_z_A": "Al 2.31 5.65 -2.68; Al 0.61 3.12 -2.66; Ru 3.10 10.71 -2.62; Al 3.96 0.79 -2.58; Al 4.03 8.05 -2.54; Ru 1.47 8.16 -2.40; Ru 5.10 12.99 -2.38; Ru 3.20 3.26 -2.31; Al 0.46 10.57 -2.30; Ru 4.95 5.59 -2.27; Al 2.41 13.24 -2.27; Ru 1.38 0.54 -2.22; O 4.73 0.66 -0.93; O 3.51 13.38 -0.72; O 3.46 8.19 -0.72; O 0.75 9.34 -0.71; Zr 2.73 10.07 -0.25; O 3.26 3.05 -0.13; Hf 0.04 7.43 -0.08; Zr 2.78 0.14 -0.03; Zr 2.60 4.95 0.03; O 0.64 4.38 0.09; Hf 5.19 2.46 0.12; Hf 0.11 12.79 0.20; O 1.88 14.17 16.86; Zr 2.98 7.43 17.46; Hf 0.24 5.07 17.50; Hf 0.18 0.07 17.51; Zr 2.79 2.58 17.52; Hf 0.37 10.02 17.54; Zr 2.86 12.52 17.58; Ru 3.89 6.38 19.81; Ru 1.95 11.31 19.87; Ru 2.01 3.61 19.88; Ru 0.37 1.19 19.89; Ru 0.14 8.64 19.89; Ru 3.88 13.77 19.93; Al 1.27 6.17 20.04; Al 4.59 11.24 20.06; Al 4.63 3.72 20.06; Al 1.25 13.82 20.08; Al 2.74 8.83 20.08; Al 3.02 1.14 20.09"}}, "notes_on_the_results": {"doubts": ["With the film polarised upwards, in PBEsol, LDA and RPBE a band edge at a face is within 0.3 eV of the Fermi level or past it, which may pin those methods there."]}, "run_times": ["r²SCAN+rVV10 relaxation of the film's bulk crystal in VASP (12 atoms): 974 s on 32 vCPUs (AMD EPYC).", "r²SCAN+rVV10, PBEsol, LDA, RPBE, TASK band edges of the film's bulk crystal in VASP (12 atoms): 110 s on 32 vCPUs (AMD EPYC).", "HSE06 band edges of the film's bulk crystal in VASP (12 atoms): 2,856 s on 32 vCPUs (AMD EPYC).", "r²SCAN+rVV10 Berry phases and PBEsol optical permittivity of the film's bulk crystal in VASP (12 atoms): 1,084 s on 32 vCPUs (AMD EPYC).", "r²SCAN+rVV10 relaxation of an electrode's bulk crystal in VASP (2 atoms): 301 s on 16 vCPUs (AMD EPYC).", "r²SCAN+rVV10 relaxation and single points of a molecule in VASP (2 atoms): 313 s on 16 vCPUs (AMD EPYC).", "search for an interface's structure with the learned potential PET-MAD, 4 runs (126 to 132 atoms): 399 to 844 s each on 32 vCPUs (AMD EPYC, Intel Xeon).", "first relaxation of a capacitor with the learned potential PET-MAD, 10 runs (168 to 204 atoms): 17 to 46 s each on 8 vCPUs (AMD EPYC, Intel Xeon).", "r²SCAN+rVV10 relaxation of a capacitor in VASP, with steps from PET-MAD, 10 runs (168 to 204 atoms): 2,172 to 5,950 s each on 32 vCPUs (AMD EPYC, Intel Xeon).", "r²SCAN+rVV10 single point of a capacitor in VASP, with Bader charges by critic2, 3 runs (198 to 204 atoms): 1,305 to 2,123 s each on 32 vCPUs (AMD EPYC, Intel Xeon).", "PBEsol, LDA, RPBE single points of a capacitor in VASP, 3 runs (198 to 204 atoms): 1,382 to 1,977 s each on 32 vCPUs (AMD EPYC, Intel Xeon).", "PBEsol single point of a capacitor in VASP, 3 runs (198 to 204 atoms): 1,155 to 1,494 s each on 32 vCPUs (AMD EPYC, Intel Xeon).", "r²SCAN+rVV10 single point of a capacitor with spin in VASP, 3 runs (198 to 204 atoms): 2,434 to 3,822 s each on 32 vCPUs (AMD EPYC, Intel Xeon).", "tighter r²SCAN+rVV10 single point of a capacitor with spin in VASP (198 atoms): 4,369 s on 32 vCPUs (AMD EPYC).", "TASK single point of a capacitor in VASP, 3 runs (198 to 204 atoms): 1,261 to 3,763 s each on 32 vCPUs (AMD EPYC, Intel Xeon).", "r²SCAN+rVV10 band edges and Berry phase of a crystal that repeats the film's middle in VASP, 3 runs (12 atoms): 75 to 102 s each on 32 vCPUs (AMD EPYC)."]}